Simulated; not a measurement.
{"formula": "Ag2MnF5", "space_group": "C2/c", "property": "relaxed structure and formation energy", "method": {"name": "r²SCAN+U (U = 1.7 eV on Mn)", "program": "dft", "known_error": "On oxides and halides with a U in our tests, it missed measured formation enthalpies by 0.03 eV per atom and volumes by 1% on average. Its competing phases and elements may have used any of our builds. Put on one zero, their energies agreed within 0.13 meV per atom in nine of ten, but about one magnetic run in fifty ended in another state."}, "notes": ["The hull is built from a list of measured and predicted phases of these elements, in the same method. Most of those were relaxed by a learned potential and then loosely by DFT, which in a few left the potential's cell as it was.", "The energies of the metals with a U, and of O₂, F₂ and Cl₂, each have a shift that is fitted to measured formation enthalpies.", "In our tests on fluorides of Cr and Co, the method favoured the metal's higher valence by about 0.2 eV per metal atom, which bears on the energy above the hull.", "A label such as F1 counts that element's sites, in the structure's order.", "The formation energy is relative to fcc Ag, Mn's fitted energy and F₂'s fitted energy.", "Our list of phases has no other structure of this formula, so none was compared.", "In our tests on five chlorides and bromides, the gap in r²SCAN with a U was up to 1.5 eV too narrow. We have tested no fluoride, whose gap may be several eV too narrow.", "r²SCAN+U can choose the wrong magnetic order, or give one to a crystal that really has none."], "caution": "Some of these results are doubtful; see the notes after them.", "values": {"formation_energy_eV_per_atom": -2.017, "energy_above_hull_meV_per_atom": 0, "band_gap_eV": 1.88, "gap_is_direct": false, "least_direct_gap_eV": 1.92, "density_g_per_cm3": 5.47, "volume_Å3_per_atom": 13.87, "magnetic_order": "antiferromagnetic", "kind_of_order_is_decided_in_this_method": true, "net_moment_μB_per_formula_unit": 0.0, "dimensions_of_bonding": 3, "is_polar": false, "nearest_neighbours_Å": {"Mn–F": 1.85, "Ag–F": 2.39}, "neighbours": {"Ag": "7 F at 2.39 to 2.67 Å and 1 Ag at 2.93 Å", "Mn": "6 F (2 at 1.85, 2 at 1.89 and 2 at 2.10 Å) [MnF₆ octahedron, uneven bonds, angles 86 to 94°]", "F1": "2 Mn at 2.10 Å (149° apart) and 2 Ag at 2.50 Å", "F2": "1 Mn at 1.85 Å and 3 Ag (1 at 2.39, 1 at 2.62 and 1 at 2.67 Å)", "F3": "1 Mn at 1.89 Å and 3 Ag (1 at 2.40, 1 at 2.47 and 1 at 2.61 Å)"}, "shortest_distances_of_other_pairs_Å": {"Ag–Mn": 3.54}, "lowest_mixture_of_other_formulas": [{"formula": "AgMnF4", "space_group": "P2_1/c", "share_of_atoms": 0.75, "formation_energy_eV_per_atom": -2.283, "structure_is_from": "our own calculations"}, {"formula": "AgF", "space_group": "P6_3/mmc", "share_of_atoms": 0.25, "formation_energy_eV_per_atom": -1.169, "structure_is_from": "our own calculations"}], "energy_above_that_mixture_meV_per_atom": -12}, "structure": {"cell": {"a": 10.846, "b": 5.484, "c": 8.093, "beta": 112.79}, "sites": [["Ag", "8f", 0.1464, 0.4723, 0.325], ["Mn", "4a", 0, 0, 0], ["F", "4e", 0, 0.1036, 0.25], ["F", "8f", 0.1299, 0.2356, 0.0354], ["F", "8f", 0.1363, 0.2346, 0.5995]], "relaxed_in": "r²SCAN+U (U = 1.7 eV on Mn)", "before_relaxation": {"source": "a calculated one from the Open Quantum Materials Database", "space_group": "C2/c", "cell": {"a": 10.37, "b": 5.366, "c": 7.843, "beta": 111.98}, "sites": [["Ag", "8f", 0.1437, 0.4837, 0.323], ["Mn", "4a", 0, 0, 0], ["F", "4e", 0, 0.0348, 0.25], ["F", "8f", 0.1384, 0.2454, 0.0576], ["F", "8f", 0.1407, 0.2526, 0.5833]]}}, "notes_on_the_results": {"notes": ["DFT reaches this structure both by itself and after a learned potential has taken the relaxation's first steps. No distortion of lower symmetry was looked for, except any that an order of spins or orbitals brings, so the crystal may be unstable against one.", "Through its 7 F, Ag shares edges with 6 Ag and 3 Mn, and corners with 1 Ag and 2 Mn. Through its 6 F, Mn shares edges with 6 Ag, and corners with 4 Ag and 2 Mn (Mn–F–Mn 149°).", "The AgF in the mixture lies 20 meV per atom below a measured form, which is in space group Fm-3m (COD 9008598).", "The relaxed crystal is itself among the listed phases, one from OQMD.", "Occupations of the d shells' natural orbitals, out of 1 for each spin, with U = 1.7 eV on Mn: Mn, majority 1.00, 0.99 × 3, 0.37 and minority 0.21, 0.13, 0.08, 0.06 × 2.", "The electrons with a U may settle in several states, and this is the lowest that a search found in this cell.", "The band gap is indirect, from Γ to the zone-boundary point k = (0.5, 0.5, −0.5). The least direct gap lies at the zone-boundary point k = (0.5, 0.5, −0.5). Here k is in the reciprocal axes of the conventional cell."]}, "run_times": {"relaxation_and_ground_state": ["The learned potential PET-OMat, first guess at the structure, which DFT may not use (16 atoms): 12 s on 4 vCPUs (Intel Xeon).", "r²SCAN+U single point, 12 runs (spin-polarised): from 15 s (16 atoms, 30 k-points, light settings) to 43 s (32 atoms, 15 k-points, light settings) on 4 vCPUs (AMD EPYC), summing to 4.2 min.", "r²SCAN+U single point, 6 runs (spin-polarised): from 11 s (32 atoms, 18 k-points, light settings) to 29 s (16 atoms, 200 k-points) on 16 vCPUs (AMD EPYC), summing to 99 s.", "r²SCAN+U search for the lowest filling of the orbitals, 3 runs (16 atoms, spin-polarised, light settings): from 11 s (12 k-points) to 46 s (15 k-points) on 4 vCPUs (AMD EPYC), summing to 80 s.", "r²SCAN+U relaxation, 3 runs (16 atoms, spin-polarised): from 16 s (48 k-points, 5 steps) to 29 s (60 k-points, 11 steps) on 16 vCPUs (AMD EPYC), summing to 64 s.", "r²SCAN+U single point with band energies, 2 runs (16 atoms, 200 k-points, spin-polarised): 31 s (bands at 69 k-points) and 42 s (bands at 156 k-points) on 16 vCPUs (AMD EPYC).", "Together these used 86 vCPU-minutes."]}}